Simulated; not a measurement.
{"formula": "BaSr3F8", "space_group": "Pm-3m", "property": "point defect", "of": {"defect": "interstitial F"}, "method": {"name": "HSE06 supercell at one k-point, with the atoms held where r²SCAN left them after a search in PBEsol, and corrected for its size", "program": "VASP 6.6.1, with our DFT code for the band gap and the permittivities, and pydefect 0.10.1 for the correction"}, "notes": ["Charges from +1 to −1 were calculated, in a supercell of 48 atoms whose images lie 10.2 Å apart. There, at one mean-value k-point, away from Γ, VASP relaxed eleven defect structures with PBEsol, and then, with r²SCAN, the best at each charge that the defect held. A relaxation stops, often at its first step in the second functional, once it is predicted to gain under 4 meV more in the first or 8 meV in the second, and that gain is counted. One that runs out of steps may have up to 50 meV left. The size correction (after Kumagai and Oba) uses a static permittivity of 7.0.", "Only its likeliest places were calculated, so a lower one may have been missed.", "The remaining notes are on the crystal's structure and ground state.", "The gap of a halide in r²SCAN is typically 25 to 35% too narrow, by our tests."], "caution": "Some of these results are doubtful; see the notes after them.", "structure": {"cell": {"a": 5.894}, "sites": [["Ba", "1a", 0, 0, 0], ["Sr", "3c", 0, 0.5, 0.5], ["F", "8g", 0.2574, 0.2574, 0.2574]], "relaxed_in": "r²SCAN", "starting_structure": "a calculated one from the Alexandria database"}, "values": {"stable_charges": null, "transition_levels": null}, "ground_state": {"method": "r²SCAN", "program": "our DFT code", "energy_above_hull_meV_per_atom": 14, "magnetic_order": "none"}, "notes_on_the_results": {"notes": ["VASP then ran HSE06 on three of the defect's structures and on the perfect cell, with the atoms held. Those are the states that were stable in r²SCAN or might become so, and the hybrid hasn't tested any other charge. The valence-band top is the perfect cell's highest level, moved by r²SCAN's step from its k-point to the true top, and the gap of 8.6 eV is HSE06's by our DFT code.", "Its levels in HSE06 aren't settled, since not every run finished soundly.", "Counting from the valence-band top, the study from r²SCAN's energies, in the same gap, has (+1/0) at 0.35 eV; (0/−1) at 1.66 eV.", "These further numbers aren't settled. By HSE06's own states, at 0 and −1, (0/−1) lies 1.39 eV above the valence-band top."], "on_the_method": {"known_error": "This sort of defect wasn't checked systematically, but donors' levels deeper than 0.1 eV were 0.3 eV from measured ones on average, and anion vacancies' 0.5 eV."}}, "run_times": {"this_property": ["Our DFT code, r²SCAN single point (12 atoms, 54 k-points): 6 s on 4 vCPUs (AMD EPYC).", "Our DFT code, HSE06 single point (12 atoms, 32 k-points): 12 s on 16 vCPUs (AMD EPYC).", "Our DFT code, r²SCAN single point with band energies (12 atoms, 5×5×5 k-mesh, bands at 4 k-points): 7 s on 4 vCPUs (AMD EPYC).", "Our DFT code, r²SCAN DFPT Γ-point phonons, permittivity and Born charges with their ground state (12 atoms, 54 k-points, further k-points of its own for the field's response): 15 s on 16 vCPUs (AMD EPYC).", "pydefect, finite-size charge corrections, 13 runs: 2 to 4 s each on 4 vCPUs (AMD EPYC), summing to 34 s.", "Its runs, timed or not, include those on the perfect crystal, and the semilocal search for the defect's structures."]}}